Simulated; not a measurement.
{"formula": "AuSc6Se3S2", "space_group": "C2/m", "property": "Bader charges", "method": {"name": "r²SCAN, with Bader's analysis of the density", "program": "our DFT code", "known_error": "In our tests on over 100 crystals, our DFT code's and VASP's mean charges of an element differed by 0.01 e in the median, and by about 0.3 e at most, in perchlorates, where our DFT code's match a calculation with all the electrons."}, "notes": ["A Bader charge is not an oxidation state: in a salt it's usually smaller, and in an alloy it also counts how the atoms share the space.", "Our own script averages the atoms' charges, and gives any maximum of the density on a bond between two like atoms of a non-metal or metalloid to those atoms.", "Electrons between the atoms, as in an electride, count as an atom's unless the density has a maximum there.", "The values leave out spin–orbit coupling."], "values": {"mean_charges_e": {"Au": -2.12, "Sc": 1.63, "Se": -1.48, "S": -1.61}, "mean_basin_volumes_Å3": {"Au": 32.1, "Sc": 11.1, "Se": 28.9, "S": 25.7}}, "structure": {"cell": {"a": 6.618, "b": 11.452, "c": 6.626, "beta": 109.33}, "sites": [["Au", "2a", 0, 0, 0], ["Sc", "4i", 0.261, 0, 0.7644], ["Sc", "8j", 0.2516, 0.33, 0.7629], ["Se", "2d", 0, 0.5, 0.5], ["Se", "4h", 0, 0.1664, 0.5], ["S", "4g", 0, 0.3338, 0]], "relaxed_in": "r²SCAN", "starting_structure": "a calculated one from the Alexandria database"}, "ground_state": {"method": "r²SCAN", "program": "our DFT code", "energy_above_hull_meV_per_atom": 46, "magnetic_order": "none"}, "run_times": {"this_property": ["Our DFT code, r²SCAN single point with Bader charges (12 atoms, 448 k-points): 20 s on 16 vCPUs (AMD EPYC)."]}}